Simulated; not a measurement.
{"step": "Ti(NH2)I2* → Ti(HI)(NH)I*", "face": "TiN(100)", "about": "Part of a network of reactions for the thermal atomic layer deposition of TiN on itself. The slab was cut from the crystal at rev-vdW-DF2's lattice (a = 4.230 Å), and is 6.4 Å thick, with its lowest 50% of atoms held and N and Ti outermost. In rev-vdW-DF2 it had the lowest surface energy of 6 endings with the film's own formula, of 6 low-index faces that aren't polar, each in its smallest cell. In rev-vdW-DF2's tests of this slab with Cl, CO and an adatom, a finer k-mesh than the energies' moved an energy of adsorption by up to 0.03 eV (1.4%), a wider cell (where the site was the same) by 0.010 eV (0.5%), and more held layers by 0.12 eV (6.2%), where the percentages are of those energies' mean size. Its low work function can bring the program's warning of density in the vacuum, but 7.5 Å more vacuum moved the energies of NH₃, NH₂ and Br by under 0.001 eV (0.1% of their binding). Vibrations are taken on a rigid slab, so by the reduced mass the stretch of a bond to one of its N, other than H's, can be a quarter or more too low.", "method": "Plane-wave PAW DFT in our DFT code. rev-vdW-DF2 made the structures and vibrations, from starts that learned potentials proposed, and r²SCAN+rVV10, optB88-vdW and RPBE are single points on those structures. optB88-vdW is close kin to rev-vdW-DF2, so their agreement shows little, and RPBE has no dispersion, so it binds large fragments too weakly. A star marks what is adsorbed. Each fragment is alone in its cell on a clean face, where a film that grows is crowded and rough. Energies are electronic, with no zero-point energy unless they say so. The slab is Ti48N48, with its lowest 48 atoms held, in a cell of 1.07 nm² by 25 Å, with a dipole correction. Its k-mesh is 2×2 shifted for structures and 3×3 for energies, which are extrapolated from a Gaussian smearing of 0.2 eV. Each energy had a search for lower electronic states. rev-vdW-DF2's also tested for a magnet, and the other methods have spin only where it found one. Reactants and products are each at their lowest found, and apart, from runs that aren't among those timed here.", "search": "The learned potential PET-MAD began 36 scans and 80 guesses with the bonds half made, and refined the lowest.", "known_errors": ["Against 9 binding energies of H, O and small molecules on Ru, Rh and Ir, derived from measurements, the mean absolute error was 0.33 eV (29% of the mean size) in rev-vdW-DF2, 0.49 (43%) in r²SCAN+rVV10, 0.33 (29%) in optB88-vdW and 0.29 (25%) in RPBE. In rev-vdW-DF2, all of them were too strong. RPBE's error is mostly that of NH₃ and two alkanes, which it binds too weakly or not at all. In rev-vdW-DF2, 7 differences between them of over 0.2 eV (0.61 on average) were 25% off, and 100% had the right sign. So rev-vdW-DF2 missed our pass mark (0.2 eV and 25%, with differences under 50% off and 85% right in sign). Trends between faces are barely tested. No measured case had a halogen, a precursor or a large ligand, or was on Mo or a compound.", "In all 26 whole reactions that were checked against tabulated enthalpies (of metal halides, carbonyls and RuO₄), all four methods put the way from the gaseous precursor to the film too far uphill, by a mean 1.6 to 1.9 eV a molecule (47% to 57% of the mean size). Their spread doesn't show this error, and how it's shared among the steps is unknown.", "A random 162 steps were searched again on PET-MAD alone, about three times as hard and from another seed. In rev-vdW-DF2 its top was over 0.1 eV lower (about 14% of a typical barrier) in 24, and that much higher in 11. Only 10 of the lower ones were converged saddles that lead to the products, and those were at most 0.5 eV lower.", "As a test of the program alone, VASP made r²SCAN+rVV10 single points on the same structures for 1099 steps of smaller fragments without spin. Its barriers differed from our DFT code's by a mean 0.004 eV (0.6% of their mean size), and by at most 0.03."], "outcome": "Its barrier is unknown, which doesn't show that the step is slow. The search with the potential found no path from these reactants to these products.", "reaction_energy_eV": {"rev-vdW-DF2": 2.19, "r²SCAN+rVV10": 2.39, "optB88-vdW": 2.18, "RPBE": 2.04, "range": "0.35 eV, 16% of their mean size (0.21 eV without RPBE)", "signs": "agree"}, "run_times": ["a search for a fragment's poses with the learned potential PET-MAD (102 atoms): 315 s on 16 vCPUs (AMD EPYC).", "a search for a step's saddles with the learned potential PET-MAD (102 atoms): 1,424 s on 16 vCPUs (Intel Xeon)."]}